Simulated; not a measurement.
{"material": "amorphous Co₇₇P₁₈B₅", "nominal_atomic_percent": {"B": 5.0, "Co": 77.0, "P": 18.0}, "how_its_cells_were_made": "The learned potential PET-OMat-S 1.0 cooled 4 melts of about 100 atoms (starting temperature 2500 to 2600 K) at 69 to 72 K/ps, with its pressure corrected to DFT's, to 45% of their starting temperature, and then to 300 K in a few ps. VASP, in r²SCAN at one k-point, with collinear spin from a ferromagnetic start, then relaxed each glass's atoms and volume at 0 K. So fast a quench leaves more disorder than a real glass has, and the composition may really crystallise or unmix.", "cell": "Number 4 of 4. One cell's values scatter about the glass's.", "atoms_in_the_cell": {"B": 5, "Co": 77, "P": 18}, "structure": {"method": "A learned potential's quench, relaxed in r²SCAN by VASP.", "cubic_cell_side_angstrom": 10.184, "positions_angstrom": {"B": [[6.94, 2.09, 3.6], [2.73, 5.66, 7.71], [0.68, 2.89, 2.61], [3.85, 8.11, 6.25], [8.07, 7.85, 9.99]], "Co": [[0.43, 6.01, 1.12], [6.53, 3.42, 0.04], [7.54, 1.78, 1.66], [7.12, 3.99, 2.67], [5.79, 5.59, 4.51], [2.94, 2.99, 2.79], [6.97, 8.41, 3.25], [7.4, 7.43, 5.58], [6.69, 6.42, 8.92], [8.21, 9.55, 1.11], [1.6, 3.96, 1.14], [2.27, 5.49, 2.9], [10.13, 9.25, 2.59], [5.95, 10.14, 1.6], [2.78, 1.45, 8.35], [7.47, 3.97, 5.19], [5.25, 3.84, 6.37], [1.19, 1.18, 3.55], [0.1, 0.92, 7.85], [5.23, 2.96, 4.26], [2.03, 7.68, 1.67], [7.98, 5.59, 0.77], [3.56, 0.59, 2.63], [7.24, 1.6, 5.55], [9.51, 2.9, 6.33], [4.44, 1.57, 6.4], [2.41, 4.13, 9.03], [6.02, 8.88, 9.34], [0.14, 8.58, 7.98], [4.64, 4.61, 2.54], [5.17, 7.99, 4.8], [6.46, 7.69, 1.01], [8.75, 9.65, 6.13], [9.05, 2.59, 3.74], [5.46, 5.52, 0.5], [10.05, 4.8, 3.01], [9.9, 7.12, 6.04], [8.29, 6.04, 3.94], [4.08, 3.58, 0.43], [7.12, 3.21, 7.63], [4.1, 0.14, 10.17], [2.34, 8.77, 9.41], [0.05, 8.28, 0.24], [0.89, 9.18, 5.17], [4.05, 6.14, 6.28], [8.05, 7.89, 7.75], [5.28, 2.27, 1.99], [1.72, 5.72, 5.34], [9.34, 6.49, 9.04], [3.09, 5.76, 0.64], [4.03, 7.08, 8.68], [1.01, 2.13, 9.91], [3.32, 9.79, 5.2], [8.29, 5.43, 7.07], [1.73, 1.55, 6.02], [8.19, 0.28, 3.57], [1.53, 6.56, 9.23], [0.54, 7.04, 3.56], [9.19, 3.55, 1.32], [2.88, 3.8, 6.64], [4.41, 7.0, 2.44], [4.9, 2.36, 8.67], [8.3, 9.89, 8.89], [3.91, 9.49, 7.72], [2.82, 7.52, 4.34], [5.68, 8.0, 7.17], [0.09, 4.35, 9.57], [5.61, 0.49, 4.13], [0.67, 5.18, 7.37], [1.68, 10.15, 1.09], [8.8, 7.38, 1.94], [4.71, 4.78, 8.5], [8.64, 2.15, 9.6], [1.21, 3.52, 4.54], [9.79, 1.26, 1.72], [2.1, 7.54, 6.99], [6.11, 0.44, 7.68]], "P": [[1.84, 9.82, 7.16], [4.72, 9.03, 3.01], [10.13, 0.24, 9.95], [6.55, 6.13, 2.51], [8.21, 1.35, 7.48], [9.0, 8.32, 4.28], [2.05, 9.28, 3.22], [6.19, 5.83, 6.75], [9.69, 4.89, 5.34], [6.47, 1.02, 9.89], [6.53, 9.56, 5.77], [3.64, 4.74, 4.57], [3.34, 1.74, 4.5], [8.18, 4.43, 9.07], [1.05, 2.92, 7.77], [2.88, 1.81, 0.8], [4.16, 8.05, 0.45], [9.87, 1.07, 5.14]]}}, "density": {"method": "The volume that VASP's r²SCAN gave after the learned potential's quench.", "known_error": "Against 31 measured amorphous metals it was 3% high on average, and its root-mean-square error in a change was 9%.", "g_per_cm3": 8.1}}